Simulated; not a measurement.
{"formula": "YWN3", "space_group": "P2_1/m", "property": "large polarons", "method": {"name": "r²SCAN, by Fröhlich's model and Feynman's solution of it, from the band masses, the Born charges and the vibrations at Γ", "program": "dft", "known_error": "In our tests on six simple semiconductors and halides, the electrons' coupling lay within 20% of the value that follows from measurements in five (listed by Devreese, arXiv:cond-mat/0004497) and was half of it in CuCl (whose measured phonon we took from memory), and holes, edges of d or f bands and compounds of Pb, Bi or Po weren't tested."}, "notes": ["Spin–orbit coupling is left out. Where an edge is made of the levels of W, other than s levels, it can change that carrier's mass severalfold, and the other values change with the mass.", "Masses are in electron masses, at the polar phonons' energy from each band edge, and α is the Fröhlich coupling. The model leaves out short-range forces, which can trap a carrier whatever its α.", "Here k is in the reciprocal vectors of the cell that is given.", "The remaining notes are on the crystal's structure and ground state.", "The gap in r²SCAN is typically 20 to 30% too narrow, by our tests."], "caution": "Some of these results are doubtful; see the notes after them.", "structure": {"cell": {"a": 5.714, "b": 3.633, "c": 7.924, "beta": 108.28}, "sites": [["Y", "2e", 0.2015, 0.25, 0.3998], ["W", "2e", 0.3847, 0.25, 0.8197], ["N", "2e", 0.0728, 0.25, 0.6539], ["N", "2e", 0.5612, 0.25, 0.6637], ["N", "2e", 0.6324, 0.25, 0.0904]], "relaxed_in": "r²SCAN", "starting_structure": "a calculated one from the Materials Project"}, "values": {"electron_frohlich_coupling": 1.18, "electron_polaron_binding_meV": 84, "electron_polaron_mass_m_e": 0.8, "hole_frohlich_coupling": null, "hole_polaron_binding_meV": null, "hole_polaron_mass_m_e": null, "mean_longitudinal_polar_phonon_meV": 71}, "ground_state": {"method": "r²SCAN", "program": "dft", "energy_above_hull_meV_per_atom": 36, "magnetic_order": "none"}, "notes_on_the_results": {"notes": ["ε∞ is 6.65 and ε₀ is 19.1, and 1/ε∞ − 1/ε₀, as a mean over directions, is 0.0974. The longitudinal polar modes that screen most lie between 30 and 116 meV. One mean stands for them only roughly.", "Electrons, at Γ: the conductivity mass is 0.64, and α uses ⟨√m⟩² = 0.67. Summed over the polar modes, α is 1.18, and with a mean phonon of 70 meV the length √(ħ/2mω) is 9.0 Å. The polaron is bound by 83.8 meV, and its mass is 0.80.", "Holes, at Γ: the conductivity mass is 0.94, and α uses ⟨√m⟩² = 1.2. Summed over the polar modes, α is 1.53, and with a mean phonon of 72 meV the length √(ħ/2mω) is 6.5 Å. The polaron is bound by 113 meV, and its mass is 1.4. With the band's anisotropy, the coupling is taken to add to the polaron's mass as α = 2.09 would in a round band. By direction and band, the masses run from about 0.42 to 4.2 or more, so one mass stands for them only roughly. None of these numbers for the holes counts as a value, since in r²SCAN another valley at a point near k = (0.5, 0.23, 0), or a flat stretch of the band, lies within 0.05 eV of their edge, and the model leaves that out.", "The remaining notes are on the crystal's structure and ground state.", "The crystal lies 36 meV per atom above another structure of this formula, one from our own calculations in space group Pnma."]}, "run_times": {"this_property": ["r²SCAN DFPT Γ-point phonons, permittivity and Born charges with their ground state (10 atoms, 96 k-points, further k-points of its own for the field's response): 36 s on 16 vCPUs (AMD EPYC).", "r²SCAN single point with band energies, 4 runs (10 atoms, 60 k-points): from 8 s (bands at 9 k-points) to 17 s (bands at 105 k-points) on 4 vCPUs (AMD EPYC), summing to 42 s.", "Together these used 12 vCPU-minutes."]}}